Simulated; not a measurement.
{"formula": "MnFeO(BO3)", "space_group": "Pnma", "property": "effective masses", "method": {"name": "r²SCAN+U without spin–orbit coupling or phonons, as the bare bands' conductivity masses, averaged over each edge's carriers at 300 K", "program": "The DFT code and BoltzTraP2 26.3.1"}, "notes": ["A carrier's mass is the harmonic mean over directions.", "The distance to the next band is the least at one k-point, among the states within 0.1 eV of the edge.", "A density-of-states mass is that of one band with both spins which would hold as many carriers.", "The moments are held in their order, which a real crystal may have lost at 300 K. Another order, even of nearly the same energy, can halve or double a heavy mass.", "These masses can depend strongly on the U, and with the same U two codes differed by a quarter in one of our tests. Real carriers in such a crystal may hop as small polarons, which are left out.", "The remaining notes are on the crystal's structure and ground state.", "In our tests on oxides, the gap in r²SCAN with a U missed measured ones by 0.5 eV on average, and was about as often too wide as too narrow.", "r²SCAN+U can choose the wrong magnetic order, or give one to a crystal that really has none."], "caution": "Some of these results are doubtful; see the notes after them.", "values": {"electron_mass_mₑ": 6.8, "electron_masses_by_direction_mₑ": {"along b": 2.7, "along a": 29, "along c": 36}, "electron_density_of_states_mass_mₑ": 7.0, "effective_density_of_conduction_states_at_300_K_per_cm3": 4.6e+20, "conduction_bottom_at": "Γ", "distance_to_the_next_conduction_band_of_its_spin_eV": 0.0, "distance_to_the_conduction_bottom_of_the_other_spin_eV": 2.58, "hole_mass_mₑ": 1.6, "hole_masses_by_direction_mₑ": {"along a": 0.92, "along b": 1.3, "along c": 18}, "hole_density_of_states_mass_mₑ": 1.5, "effective_density_of_valence_states_at_300_K_per_cm3": 4.7e+19, "valence_top_at": "Γ", "distance_to_the_next_valence_band_of_its_spin_eV": 0.0, "distance_to_the_valence_top_of_the_other_spin_eV": 1.62}, "structure": {"cell": {"a": 9.55, "b": 3.158, "c": 9.453}, "sites": [["Mn", "4c", 0.0976, 0.25, 0.1823], ["Fe", "4c", 0.116, 0.25, 0.5641], ["B", "4c", 0.1733, 0.25, 0.8678], ["O", "4c", 0.0047, 0.25, 0.3842], ["O", "4c", 0.0326, 0.25, 0.8729], ["O", "4c", 0.2432, 0.25, 0.7387], ["O", "4c", 0.2495, 0.25, 0.9941]], "relaxed_in": "r²SCAN+U (U = 1.7 eV on Mn and 2.5 eV on Fe)", "starting_structure": "a calculated one from the Materials Project"}, "ground_state": {"method": "r²SCAN+U", "program": "dft", "energy_above_hull_meV_per_atom": 10, "magnetic_order": "ferrimagnetic"}, "notes_on_the_results": {"notes": ["The gap of these bands, 0.78 eV, is well under HSE06's, 1.52, but HSE06 can overstate the gaps of such compounds, so either may be the nearer.", "The remaining notes are on the crystal's structure and ground state.", "The crystal's relaxation began in space group Pm with 28 atoms in the primitive cell, and ended within 0.03 Å of the higher symmetry of space group Pnma."], "on_the_method": {"known_error": "We have no test on magnets or on bands as narrow as its electrons', whose masses depend strongly on the functional and the U, and whose real carriers often hop as small polarons."}}, "run_times": {"this_property": ["r²SCAN+U single point with band energies, 6 runs (28 atoms, 144 k-points, spin-polarised): from 35 s (bands at 1 k-point) to 4.9 min (bands at 320 k-points) on 16 vCPUs, summing to 12 min.", "BoltzTraP2, band interpolation and Boltzmann transport (28 atoms, 12 bands, 516 irreducible k-points): 6 s on 4 vCPUs (AMD EPYC).", "Together these used 3.3 vCPU-hours."]}}